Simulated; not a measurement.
{"material": "amorphous SiO₂/largely crystalline HfO₂ with an oxide layer of 75% Sr and 25% Sn", "family": "dipole layers between amorphous silica and largely crystalline hafnia", "design": {"dopant": "Sr", "codopant": "Sn", "share": 25}, "added_cations_1e14_per_cm2": {"Sn": 1.81, "Sr": 5.44}, "method": "Learned potentials made this structure. NEP89 quenched the two films, and PET-MAD relaxed them, and then, with every mass set to 25 u, melted the middle of the stack at 5000 K, held it at 3200 K for 4.5 ps, cooled it to 1400 K in 9 ps and then to 100 K, and relaxed it. r²SCAN at 500 eV (PAW, Γ point, dipole correction) then relaxed it for up to 12 steps, towards 0.12 eV/Å. Atoms tagged 0 stayed where the potentials put them, and those tagged 2 moved as one body. The undoped stacks' and crystalline oxides' values were calculated beforehand in the DFT code, with the same PAW files. A threshold shift is the vacuum step of a blank, which is the same stack with a layer of HfO₂, less this stack's.", "check_against_measurements": "This method missed its check: for six elements, differences between mean shifts were 0.32 V off, where 0.25 was allowed and predicting no change gives 0.44. That supports a large change's direction, and not its size. The other quantities are unchecked. No measured shift was compared for Sn. Measured with Sr alone, in other stacks: the most negative of five caps of unknown dose (Kirsch et al., Applied Physics Letters, 2008), whose shifts were 0.25 to 0.6 V in size (Sivasubramani et al., VLSI Symposium 2007).", "limits": "There is no silicon channel, gate metal or fixed charge, and the layer was put at the interface by hand. The potentials have no explicit long-range electrostatics. PET-MAD's energies favour large dipoles more than r²SCAN's do, so it probably exaggerates differences between layers. The slab's free faces can set its gap. The melt's height is fixed by an assumed volume for each oxide, which the added thickness mostly repeats.", "note": "This is one small glass. Its step scatters from glass to glass by 0.6 to 1.2 V, depending on the layer, so only the mean of many is a prediction. A state's shares are as the DFT code divides it among the atoms, and another division would give other shares.", "zero_of_the_shifts": "The blank only adds HfO₂ to HfO₂, which should shift nothing, yet its vacuum step lies 0.26 ± 0.05 V from that of the stack with no layer, for an unknown cause. So the zero of these shifts is unsure by about that much, and those from the blank were mostly more negative than the measured ones.", "threshold_shift_of_all_cells_V": {"mean": -0.89, "standard_error": 0.088, "cells": 121, "mean_from_the_stack_with_no_layer": -0.623}, "r2SCAN": {"vacuum_step_hafnia_less_silica_eV": 0.586, "slab_gap_eV": 3.514, "highest_filled_state_shares": {"Si": 0.0, "O": 0.95, "Hf": 0.04, "Sn": 0.0, "Sr": 0.01}, "lowest_empty_state_shares": {"Si": 0.03, "O": 0.55, "Hf": 0.07, "Sn": 0.31, "Sr": 0.03}, "threshold_shift_V": -0.982, "largest_force_left_eV_per_angstrom": 0.104, "dopants": {"Sn": {"effective_coordination_number": 5.31, "oxygen_bond_angstrom": 2.054, "share_of_its_oxygens_on_Si": 0.3, "share_of_its_oxygens_on_Hf": 0.6}, "Sr": {"effective_coordination_number": 5.88, "oxygen_bond_angstrom": 2.513, "share_of_its_oxygens_on_Si": 0.59, "share_of_its_oxygens_on_Hf": 0.52}}, "Si_O_Si_bridges": 40, "oxygens_on_one_Si": 16, "O_O_bonds": 0}, "structure_from_the_learned_potentials": {"cell_angstrom": [10.5, 10.5, 30.0], "elements": "Si O O Si Si Si Si O O Si Si O Si O O O O O O Si O O Si O O O O Si O Si O Si O O O O O O Si O O O Si O Si O Si Si O Si O Si Si O O Si O O O O O O O Si O Si O O O O O O O O O O Hf O O O O O O Hf Hf O Hf Hf Hf Hf O Hf O O Hf Hf Hf O O O O O O Hf Hf O O O O O O O Hf O O Hf O O O O O Hf O Hf O O O O O O O Hf O Hf O Hf Hf O O O Hf O Hf Hf Sn Sr O O O Sr Sn Sr O O O O Sr O Sr O Sr O", "tags": "111001111100101010001101100110101000101010111000011100101001101101110101111211211211111112111211211121221121112122111221211122121221121121112211111111111111111111", "positions_angstrom": [[7.878, 0.27, 13.702], [4.25, 4.401, 11.063], [5.56, 3.46, 13.241], [3.596, 3.694, 6.725], [5.059, 10.08, 8.545], [8.35, 4.085, 14.777], [2.737, 2.026, 14.49], [0.018, 8.829, 11.846], [8.298, 3.542, 10.693], [10.063, 8.396, 13.354], [6.963, 6.134, 8.312], [6.933, 4.547, 8.603], [0.998, 9.617, 10.854], [4.485, 0.013, 5.334], [2.981, 3.334, 15.411], [4.47, 0.942, 7.848], [2.31, 2.48, 12.979], [0.477, 1.61, 7.992], [4.698, 9.013, 7.397], [1.615, 8.083, 7.183], [1.524, 1.07, 15.05], [2.032, 8.523, 10.294], [4.222, 6.594, 6.678], [10.306, 5.941, 9.408], [6.565, 10.236, 14.448], [10.227, 4.294, 7.334], [6.672, 10.283, 8.711], [2.884, 7.354, 11.077], [2.656, 10.394, 17.549], [5.058, 1.201, 6.331], [0.617, 8.625, 14.53], [3.952, 9.093, 5.933], [0.095, 2.265, 11.582], [4.401, 7.62, 5.397], [2.312, 8.982, 5.974], [0.42, 6.954, 7.111], [4.346, 7.117, 10.415], [8.428, 6.353, 7.609], [4.182, 3.28, 9.871], [5.656, 6.439, 7.42], [10.322, 10.328, 9.868], [4.059, 3.789, 8.272], [1.74, 1.946, 11.568], [2.979, 2.288, 10.474], [7.211, 3.246, 9.541], [4.502, 2.638, 5.881], [7.608, 0.792, 7.812], [0.862, 3.185, 7.809], [8.03, 2.126, 8.684], [5.863, 7.147, 10.935], [7.485, 0.747, 12.207], [0.884, 5.064, 10.236], [9.959, 5.845, 7.85], [2.048, 3.235, 6.708], [6.208, 5.822, 11.873], [10.395, 0.1, 8.245], [6.897, 7.081, 9.647], [1.39, 3.783, 9.235], [3.802, 5.15, 6.076], [4.583, 9.922, 10.028], [1.809, 0.318, 11.556], [8.996, 0.065, 7.383], [0.059, 4.686, 11.573], [5.066, 4.763, 12.443], [0.916, 9.347, 7.984], [9.465, 3.507, 11.826], [5.73, 2.654, 9.967], [6.261, 8.403, 11.832], [6.688, 1.162, 6.496], [2.09, 5.973, 10.737], [2.917, 7.122, 7.592], [9.556, 6.905, 13.407], [0.824, 8.05, 20.163], [1.485, 3.369, 20.076], [9.12, 9.764, 19.839], [6.838, 0.08, 24.666], [5.996, 4.979, 19.927], [9.906, 3.826, 15.234], [8.768, 5.856, 23.026], [2.038, 4.642, 17.871], [3.266, 9.137, 15.146], [10.032, 3.816, 22.284], [6.354, 2.977, 19.903], [7.12, 10.005, 19.959], [10.241, 1.89, 15.798], [5.464, 6.564, 18.662], [1.975, 9.319, 19.136], [7.069, 2.722, 17.841], [0.269, 2.229, 21.36], [5.366, 5.656, 23.535], [9.102, 7.353, 20.869], [5.574, 2.209, 21.764], [4.048, 4.631, 19.691], [3.678, 9.248, 23.494], [4.699, 8.11, 19.902], [10.403, 5.778, 21.747], [7.705, 7.434, 22.319], [3.417, 9.681, 20.572], [4.36, 5.573, 13.683], [5.582, 9.631, 18.82], [6.75, 4.658, 24.509], [8.584, 3.816, 13.163], [0.47, 7.357, 22.79], [5.598, 9.699, 23.475], [3.494, 5.872, 17.661], [6.574, 8.234, 20.792], [7.512, 2.523, 22.576], [6.484, 5.713, 21.722], [10.105, 5.701, 17.394], [4.016, 7.15, 21.487], [2.09, 2.319, 22.41], [2.718, 6.51, 15.93], [2.842, 0.391, 22.238], [6.164, 7.727, 23.646], [10.155, 0.087, 16.771], [9.84, 7.203, 18.685], [3.923, 1.938, 20.693], [6.484, 0.112, 21.858], [4.724, 3.943, 22.512], [8.05, 7.523, 17.816], [3.612, 6.388, 24.037], [2.95, 3.912, 21.324], [10.206, 5.439, 19.805], [9.761, 0.912, 18.616], [8.647, 9.114, 22.937], [9.991, 0.648, 22.381], [0.836, 2.2, 17.63], [9.003, 2.243, 24.615], [9.018, 2.609, 17.348], [1.939, 5.482, 22.003], [4.558, 1.134, 23.062], [0.177, 4.017, 18.418], [5.338, 2.16, 16.991], [8.28, 0.772, 23.496], [0.741, 8.394, 17.593], [10.287, 9.102, 21.633], [8.404, 3.899, 23.711], [9.58, 2.556, 19.786], [0.925, 0.44, 20.033], [7.632, 0.898, 18.548], [2.562, 7.515, 22.793], [1.557, 9.446, 22.542], [5.07, 3.321, 15.255], [1.471, 9.614, 16.075], [3.809, 7.336, 14.518], [8.088, 9.521, 10.75], [8.738, 9.345, 13.466], [3.177, 7.676, 18.622], [7.866, 5.591, 15.259], [5.025, 0.276, 12.268], [6.747, 6.265, 16.95], [3.136, 2.277, 18.322], [5.058, 4.936, 16.592], [5.593, 7.516, 15.701], [8.918, 1.229, 14.491], [3.015, 7.746, 12.644], [0.466, 6.014, 15.223], [7.184, 3.208, 15.545], [5.15, 10.132, 16.369], [4.223, 1.395, 14.498], [7.216, 7.448, 13.839], [7.246, 4.736, 18.279]]}, "structure_after_r2SCAN": {"cell_angstrom": [10.5, 10.5, 30.0], "elements": "Si O O Si Si Si Si O O Si Si O Si O O O O O O Si O O Si O O O O Si O Si O Si O O O O O O Si O O O Si O Si O Si Si O Si O Si Si O O Si O O O O O O O Si O Si O O O O O O O O O O Hf O O O O O O Hf Hf O Hf Hf Hf Hf O Hf O O Hf Hf Hf O O O O O O Hf Hf O O O O O O O Hf O O Hf O O O O O Hf O Hf O O O O O O O Hf O Hf O Hf Hf O O O Hf O Hf Hf Sn Sr O O O Sr Sn Sr O O O O Sr O Sr O Sr O", "tags": "111001111100101010001101100110101000101010111000011100101001101101110101111211211211111112111211211121221121112122111221211122121221121121112211111111111111111111", "positions_angstrom": [[7.865, -0.048, 13.568], [4.115, 4.222, 11.009], [5.522, 3.366, 13.206], [3.596, 3.694, 6.725], [5.059, 10.08, 8.545], [8.341, 3.732, 14.686], [2.724, 1.702, 14.338], [0.086, 8.489, 11.637], [8.311, 3.543, 10.635], [10.095, 8.081, 13.145], [6.963, 6.134, 8.312], [6.933, 4.547, 8.603], [1.0, 9.458, 10.746], [4.485, 0.013, 5.334], [2.999, 2.914, 15.363], [4.47, 0.942, 7.848], [2.268, 2.308, 12.884], [0.477, 1.61, 7.992], [4.698, 9.013, 7.397], [1.615, 8.083, 7.183], [1.536, 0.693, 14.837], [2.106, 8.466, 10.115], [4.222, 6.594, 6.678], [10.309, 5.93, 9.412], [6.671, 9.824, 14.438], [10.227, 4.294, 7.334], [6.672, 10.283, 8.711], [2.958, 7.324, 10.947], [2.624, 9.925, 17.395], [5.058, 1.201, 6.331], [0.7, 8.246, 14.288], [3.952, 9.093, 5.933], [0.098, 2.149, 11.415], [4.401, 7.62, 5.397], [2.312, 8.982, 5.974], [0.42, 6.954, 7.111], [4.38, 6.957, 10.243], [8.428, 6.353, 7.609], [4.151, 3.139, 9.812], [5.656, 6.439, 7.42], [10.293, 10.249, 9.85], [4.059, 3.789, 8.272], [1.73, 1.785, 11.456], [2.935, 2.105, 10.33], [7.192, 3.237, 9.522], [4.502, 2.638, 5.881], [7.608, 0.792, 7.812], [0.862, 3.185, 7.809], [8.03, 2.126, 8.684], [5.84, 6.962, 10.918], [7.325, 0.427, 12.128], [0.892, 5.05, 10.242], [9.959, 5.845, 7.85], [2.048, 3.235, 6.708], [6.107, 5.616, 11.823], [10.395, 0.1, 8.245], [6.935, 7.016, 9.675], [1.39, 3.783, 9.235], [3.802, 5.15, 6.076], [4.564, 9.825, 9.996], [1.757, 0.154, 11.511], [8.996, 0.065, 7.383], [0.09, 4.573, 11.556], [4.922, 4.589, 12.374], [0.916, 9.347, 7.984], [9.493, 3.384, 11.732], [5.728, 2.606, 9.906], [6.242, 8.178, 11.854], [6.688, 1.162, 6.496], [2.07, 5.973, 10.774], [2.917, 7.122, 7.592], [9.515, 6.618, 13.237], [0.8, 7.478, 19.953], [1.411, 2.822, 19.858], [9.126, 9.142, 19.564], [6.788, -0.521, 24.449], [5.9, 4.406, 19.736], [9.896, 3.463, 15.155], [8.718, 5.256, 22.809], [1.952, 4.186, 17.64], [3.297, 8.867, 15.008], [9.982, 3.215, 22.068], [6.33, 2.424, 19.716], [7.124, 9.394, 19.742], [10.248, 1.502, 15.589], [5.379, 6.016, 18.478], [1.927, 8.787, 18.938], [7.085, 2.186, 17.726], [0.217, 1.635, 21.135], [5.316, 5.056, 23.318], [9.06, 6.786, 20.665], [5.523, 1.611, 21.557], [3.972, 4.039, 19.463], [3.628, 8.647, 23.277], [4.647, 7.564, 19.725], [10.36, 5.166, 21.547], [7.654, 6.834, 22.103], [3.373, 9.111, 20.381], [3.977, 5.396, 13.393], [5.54, 9.09, 18.661], [6.7, 4.057, 24.292], [8.612, 3.553, 13.075], [0.42, 6.757, 22.573], [5.548, 9.098, 23.258], [3.42, 5.399, 17.431], [6.532, 7.641, 20.572], [7.462, 1.922, 22.359], [6.435, 5.127, 21.504], [10.044, 5.274, 17.221], [3.969, 6.535, 21.263], [2.04, 1.719, 22.194], [2.658, 6.209, 15.766], [2.792, -0.209, 22.021], [6.114, 7.126, 23.429], [10.102, -0.347, 16.444], [9.769, 6.729, 18.541], [3.876, 1.37, 20.471], [6.433, -0.489, 21.641], [4.674, 3.343, 22.295], [7.955, 7.078, 17.676], [3.561, 5.787, 23.821], [2.893, 3.311, 21.112], [10.112, 4.891, 19.601], [9.743, 0.352, 18.369], [8.596, 8.513, 22.72], [9.94, 0.047, 22.164], [0.802, 1.694, 17.437], [8.953, 1.643, 24.398], [8.998, 2.106, 17.152], [1.889, 4.882, 21.786], [4.508, 0.533, 22.845], [0.122, 3.533, 18.205], [5.358, 1.676, 16.854], [8.23, 0.172, 23.279], [0.661, 7.996, 17.398], [10.242, 8.508, 21.45], [8.354, 3.298, 23.494], [9.501, 1.95, 19.573], [0.875, -0.105, 19.812], [7.618, 0.307, 18.323], [2.511, 6.914, 22.576], [1.507, 8.846, 22.325], [5.105, 2.853, 15.141], [1.442, 9.228, 15.902], [3.775, 7.08, 14.384], [8.059, 9.28, 10.665], [8.815, 9.097, 13.234], [3.128, 7.163, 18.42], [7.843, 5.234, 15.144], [4.892, -0.288, 12.311], [6.68, 5.797, 16.807], [3.098, 1.801, 18.106], [5.004, 4.526, 16.342], [5.542, 7.111, 15.558], [8.913, 0.962, 14.255], [3.247, 7.842, 12.454], [0.424, 5.658, 15.061], [7.188, 2.814, 15.405], [5.182, 9.68, 16.315], [4.211, 1.068, 14.267], [7.267, 7.241, 13.836], [7.171, 4.223, 18.091]]}, "run_times": ["melt and quench of 2 cells with the learned potential PET-MAD, 64 runs (162 atoms): 2,131 to 4,715 s each on 4 vCPUs (AMD EPYC, Intel Xeon).", "r²SCAN relaxation, 127 runs (162 atoms): 116 to 2,075 s each on 16 vCPUs (AMD EPYC, Intel Xeon).", "HSE06 single point, 3 runs (162 atoms): 518 to 958 s each on 16 vCPUs (AMD EPYC)."]}